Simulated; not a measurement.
{"formula": "AgCu2TiS4", "space_group": "I-42m", "property": "electric field gradients and quadrupole couplings", "method": {"name": "r²SCAN", "program": "dft", "known_error": "In our tests on 74 crystals, none a known magnet or with a U, 83 quadrupole couplings lay typically 10% from the measured ones, but small ones can be far off, and in four salts with nearly degenerate d orbitals Fe's Mössbauer splittings were mostly 1.6 to 3 times too large."}, "notes": ["The gradients are for atoms at rest. Vzz is the tensor's principal value of largest size. A coupling is the size of eQVzz/h, for the isotope's tabulated quadrupole moment Q (Stone, IAEA, INDC(NDS)-0833, 2021).", "The gradients are those of the magnetic state, whose order, uneven filling of the orbitals or slight distortion can give a site a gradient or an asymmetry that the structure's symmetry forbids. Where it makes a site's atoms differ, the largest is given. An NQR line leaves out the hyperfine field of that order, which would split it."], "caution": "Some of these results are doubtful; see the notes after them.", "structure": {"cell": {"a": 5.423, "c": 10.731}, "sites": [["Ag", "2a", 0, 0, 0], ["Cu", "4d", 0, 0.5, 0.25], ["Ti", "2b", 0, 0, 0.5], ["S", "8i", 0.2315, 0.2315, 0.366]], "relaxed_in": "r²SCAN", "starting_structure": "a calculated one from the Alexandria database"}, "values": {"sites": {"Ag": {"Vzz_1e21_V_per_m2": 1.31, "asymmetry": 0.0}, "Cu": {"Vzz_1e21_V_per_m2": 0.7, "asymmetry": 0.0, "Vzz_axis": "along c", "isotope": "63Cu", "quadrupole_coupling_size_MHz": 3.71, "highest_NQR_line_MHz": 1.85}, "Ti": {"Vzz_1e21_V_per_m2": -3.45, "asymmetry": 0.0, "isotope": "49Ti", "quadrupole_coupling_size_MHz": 20.6, "highest_NQR_line_MHz": 4.42}, "S": {"Vzz_1e21_V_per_m2": -3.76, "asymmetry": 0.05, "isotope": "33S", "quadrupole_coupling_size_MHz": 6.31, "highest_NQR_line_MHz": 3.16}}}, "ground_state": {"method": "r²SCAN", "program": "dft", "energy_above_hull_meV_per_atom": 52, "magnetic_order": "ferromagnetic"}, "notes_on_the_results": {"notes": ["By Löwdin's projections, Cu's d orbitals hold 9.66 electrons, and dxy + dx²−y² − (dxz + dyz)/2 − dz² is −0.01, with z along the axis of Vzz. These counts move charge from anions to cations, so they compare only between sites with like neighbours, and to about 0.03 electron. A positive imbalance makes Vzz more positive, but uneven p orbitals, which aren't counted, often outweigh it.", "At Ag, Ti and S, a coarser mesh of k-points may change the gradient by up to a quarter, or by 0.04 × 10²¹ V/m² where it is small.", "The remaining notes are on the crystal's structure and ground state.", "DFT often gives a metal weak moments that the real one lacks, so this one's may not be real."]}, "run_times": {"this_property": ["r²SCAN single point with electric field gradients, 2 runs (8 atoms, spin-polarised): 40 s (1,152 k-points) and 76 s (15×15×15 k-mesh) on 16 vCPUs (AMD EPYC).", "r²SCAN single point (8 atoms, 600 k-points, spin-polarised): 88 s on 4 vCPUs (AMD EPYC).", "Together these used 37 vCPU-minutes."]}}